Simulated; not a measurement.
{"formula": "La2CuAgAs2O2", "space_group": "P-4m2", "property": "band gap", "method": {"name": "HSE06, without phonons or spin–orbit coupling", "program": "dft", "known_error": "In our tests HSE06 closed several narrow gaps, of up to 0.3 eV, and an optical one of 0.75 eV. A zero can also be false where the real crystal has a lower symmetry."}, "notes": ["The calculation keeps the crystal's symmetry, so it could miss a gap that needs orbitals or charges to order, or atoms to pair.", "The remaining notes are on the crystal's structure and ground state.", "r²SCAN binds monovalent Cu in oxides too weakly against divalent Cu and the metal, by about 0.1 eV for each Cu atom in our test against measurement. So it makes Cu₂O unstable against CuO and Cu, though the real one is stable."], "values": {"band_gap_eV": 0.0}, "structure": {"cell": {"a": 4.149, "c": 8.79}, "sites": [["La", "2g", 0, 0.5, 0.3646], ["Cu", "1a", 0, 0, 0], ["Ag", "1b", 0.5, 0.5, 0], ["As", "2g", 0, 0.5, 0.8331], ["O", "1c", 0.5, 0.5, 0.5], ["O", "1d", 0, 0, 0.5]], "relaxed_in": "r²SCAN", "starting_structure": "a calculated one from the Open Quantum Materials Database"}, "ground_state": {"method": "r²SCAN", "program": "dft", "energy_above_hull_meV_per_atom": 62, "band_gap_eV": 0.0, "magnetic_order": "none"}, "run_times": {"this_property": ["HSE06 single point with band energies (8 atoms, 147 k-points, bands at 7 k-points): 30 s on 16 vCPUs (AMD EPYC).", "HSE06 single point (8 atoms, 147 k-points): 18 s on 16 vCPUs (AMD EPYC).", "Together these used 13 vCPU-minutes."]}}